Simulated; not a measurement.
{"material": "amorphous SiO₂/largely crystalline HfO₂ with an oxide layer of 75% Ga and 25% Sc", "family": "dipole layers between amorphous silica and largely crystalline hafnia", "design": {"dopant": "Sc", "codopant": "Ga", "share": 75}, "added_cations_1e14_per_cm2": {"Ga": 5.44, "Sc": 1.81}, "method": "Learned potentials made this structure. NEP89 quenched the two films, and PET-MAD relaxed them, and then, with every mass set to 25 u, melted the middle of the stack at 5000 K, held it at 3200 K for 4.5 ps, cooled it to 1400 K in 9 ps and then to 100 K, and relaxed it. r²SCAN at 500 eV (PAW, Γ point, dipole correction) then relaxed it for up to 12 steps, towards 0.12 eV/Å. Atoms tagged 0 stayed where the potentials put them, and those tagged 2 moved as one body. The undoped stacks' and crystalline oxides' values were calculated beforehand in the DFT code, with the same PAW files. A threshold shift is the vacuum step of a blank, which is the same stack with a layer of HfO₂, less this stack's.", "check_against_measurements": "This method missed its check: for six elements, differences between mean shifts were 0.32 V off, where 0.25 was allowed and predicting no change gives 0.44. That supports a large change's direction, and not its size. The other quantities are unchecked. No measured shift was compared for Ga. Measured with Sc alone, in other stacks: −0.05 V for a whole film of its oxide, with fixed charge taken out (Adachi et al., ECS Transactions 11(4), 157, 2007).", "limits": "There is no silicon channel, gate metal or fixed charge, and the layer was put at the interface by hand. The potentials have no explicit long-range electrostatics. PET-MAD's energies favour large dipoles more than r²SCAN's do, so it probably exaggerates differences between layers. The slab's free faces can set its gap. The melt's height is fixed by an assumed volume for each oxide, which the added thickness mostly repeats.", "note": "This is one small glass. Its step scatters from glass to glass by 0.6 to 1.2 V, depending on the layer, so only the mean of many is a prediction. A state's shares are as the DFT code divides it among the atoms, and another division would give other shares.", "zero_of_the_shifts": "The blank only adds HfO₂ to HfO₂, which should shift nothing, yet its vacuum step lies 0.26 ± 0.05 V from that of the stack with no layer, for an unknown cause. So the zero of these shifts is unsure by about that much, and those from the blank were mostly more negative than the measured ones.", "threshold_shift_of_all_cells_V": {"mean": 0.043, "standard_error": 0.068, "cells": 127, "mean_from_the_stack_with_no_layer": 0.308}, "r2SCAN": {"vacuum_step_hafnia_less_silica_eV": -1.239, "slab_gap_eV": 4.528, "highest_filled_state_shares": {"Si": 0.0, "O": 0.95, "Hf": 0.04, "Ga": 0.01, "Sc": 0.0}, "lowest_empty_state_shares": {"Si": 0.0, "O": 0.39, "Hf": 0.58, "Ga": 0.01, "Sc": 0.02}, "threshold_shift_V": -0.783, "largest_force_left_eV_per_angstrom": 0.041, "dopants": {"Ga": {"effective_coordination_number": 4.23, "oxygen_bond_angstrom": 1.874, "share_of_its_oxygens_on_Si": 0.52, "share_of_its_oxygens_on_Hf": 0.65}, "Sc": {"effective_coordination_number": 4.12, "oxygen_bond_angstrom": 2.06, "share_of_its_oxygens_on_Si": 0.6, "share_of_its_oxygens_on_Hf": 0.6}}, "Si_O_Si_bridges": 38, "oxygens_on_one_Si": 21, "O_O_bonds": 0}, "structure_from_the_learned_potentials": {"cell_angstrom": [10.5, 10.5, 29.0], "elements": "Si O Si O Si O Si Si O O O Si O Si O O O Si O O O O Si O Si O O O O Si O O O O O O Si Si Si Si Si O O O O O Si O O O O O O O O O Si O O O Si Si O O O Si O Si O O Si Si O O Hf Hf O O Hf O Hf O O O O Hf Hf O Hf O Hf O O Hf O O O O O Hf O Hf O O O O Hf O O O O Hf O O Hf O O Hf Hf O O Hf O Hf Hf O Hf O O O Hf O O O Hf O O O O O O Hf Hf O Ga Ga O Ga Ga Sc Ga O O O O Sc O O O Ga O O O O", "tags": "01010000111111011111110110011001001011101000011110000010000101001101001012122112212112211222111221112121111122121111221112221212122122122212122211111111111111111111", "positions_angstrom": [[3.743, 9.258, 7.483], [5.819, 1.252, 10.914], [0.996, 9.025, 6.642], [5.253, 5.3, 13.248], [5.669, 6.847, 7.649], [3.729, 0.395, 7.697], [1.188, 6.043, 6.322], [9.689, 3.949, 6.091], [4.742, 7.412, 10.902], [3.012, 9.261, 11.413], [4.879, 3.254, 14.737], [8.704, 0.821, 9.423], [0.026, 7.808, 10.483], [0.738, 6.435, 11.003], [6.398, 7.084, 9.074], [8.715, 8.459, 13.679], [8.099, 5.855, 14.238], [10.392, 2.874, 15.131], [0.342, 5.015, 10.216], [9.038, 9.745, 9.592], [6.064, 1.325, 15.877], [0.078, 6.069, 12.441], [3.985, 4.706, 6.444], [0.634, 9.813, 14.142], [1.844, 7.113, 16.148], [5.349, 4.508, 5.518], [6.988, 3.467, 7.352], [8.566, 1.555, 10.866], [3.211, 1.19, 10.355], [10.188, 5.199, 8.757], [9.614, 4.097, 7.718], [2.053, 0.914, 12.656], [8.946, 6.193, 9.041], [3.477, 3.138, 6.682], [2.298, 6.772, 10.781], [4.702, 2.614, 8.764], [5.156, 2.799, 16.337], [7.633, 8.778, 12.522], [4.542, 2.121, 10.346], [4.295, 1.884, 7.379], [7.2, 1.364, 11.763], [2.595, 9.152, 6.334], [4.532, 5.652, 7.694], [8.241, 4.316, 5.386], [0.747, 9.041, 8.253], [4.416, 3.322, 11.412], [3.344, 8.002, 10.442], [7.813, 8.067, 11.051], [4.408, 6.715, 18.09], [8.18, 1.117, 6.347], [0.695, 7.567, 5.975], [9.844, 1.242, 8.357], [0.072, 10.287, 6.154], [0.232, 5.026, 5.505], [0.877, 10.378, 10.505], [2.716, 5.594, 5.919], [6.854, 4.629, 6.2], [5.634, 1.477, 6.567], [7.288, 1.22, 8.758], [7.361, 10.382, 12.445], [9.772, 1.103, 6.705], [1.701, 0.499, 14.194], [5.046, 8.304, 7.147], [3.22, 8.6, 8.876], [7.288, 5.668, 11.209], [7.699, 6.761, 10.01], [6.85, 6.189, 6.71], [0.078, 9.222, 9.7], [0.929, 5.877, 7.933], [10.278, 2.436, 5.907], [2.291, 0.199, 11.241], [7.044, 1.832, 7.262], [3.112, 0.085, 14.894], [3.07, 3.063, 21.602], [4.548, 0.029, 16.179], [1.821, 6.555, 23.188], [5.924, 4.81, 23.612], [3.284, 7.122, 15.455], [2.83, 9.866, 19.531], [0.675, 4.806, 23.614], [1.822, 3.058, 23.188], [5.956, 8.969, 16.276], [8.319, 3.057, 21.602], [9.156, 0.007, 17.893], [1.351, 2.659, 18.417], [9.733, 8.306, 22.084], [7.071, 3.058, 23.188], [6.518, 3.383, 17.146], [3.195, 3.022, 19.161], [0.677, 8.306, 23.608], [4.484, 8.31, 22.084], [5.598, 10.059, 21.798], [4.091, 1.862, 17.218], [5.779, 5.226, 17.905], [1.118, 1.823, 14.935], [0.677, 1.308, 23.611], [8.318, 6.561, 21.601], [3.989, 9.706, 17.89], [5.967, 6.06, 15.901], [5.579, 8.386, 18.258], [3.118, 4.811, 23.56], [8.449, 6.512, 19.47], [0.347, 6.554, 21.798], [4.415, 4.626, 19.675], [7.072, 4.845, 19.458], [1.668, 8.079, 19.304], [7.326, 7.428, 15.28], [9.422, 8.338, 19.91], [0.349, 3.058, 21.798], [3.068, 10.057, 21.6], [7.099, 2.747, 12.679], [9.734, 4.806, 22.085], [1.076, 10.396, 18.699], [9.568, 4.741, 19.925], [4.149, 5.345, 15.041], [3.746, 1.262, 19.919], [8.368, 1.311, 23.56], [1.82, 10.056, 23.185], [10.379, 8.701, 18.102], [7.114, 1.449, 18.999], [7.068, 6.902, 18.012], [9.734, 1.308, 22.084], [5.926, 1.308, 23.613], [7.07, 6.559, 23.187], [8.051, 3.104, 19.579], [3.119, 8.308, 23.558], [2.887, 6.492, 19.389], [3.118, 1.31, 23.553], [9.908, 6.51, 18.116], [8.365, 4.809, 23.556], [4.484, 4.809, 22.085], [1.87, 4.761, 19.533], [8.369, 8.308, 23.56], [8.318, 10.06, 21.603], [0.384, 4.624, 18.111], [5.598, 3.058, 21.799], [3.069, 6.558, 21.601], [5.927, 8.311, 23.611], [4.228, 4.256, 16.847], [0.345, 10.057, 21.798], [10.155, 3.794, 13.748], [4.486, 1.308, 22.082], [7.072, 10.058, 23.189], [5.598, 6.56, 21.797], [5.759, 6.583, 12.094], [10.202, 8.482, 14.853], [1.236, 8.542, 16.609], [0.854, 5.26, 13.945], [5.355, 3.453, 12.948], [8.569, 4.764, 12.837], [8.096, 10.427, 19.638], [9.047, 2.061, 15.445], [6.386, 7.947, 13.27], [6.881, 9.111, 19.448], [9.273, 2.934, 18.0], [7.856, 1.62, 16.893], [1.866, 6.046, 17.392], [0.349, 4.053, 16.156], [9.476, 1.362, 20.074], [0.001, 1.391, 18.511], [0.66, 6.79, 15.005], [2.54, 4.78, 14.084], [4.21, 8.306, 20.003], [8.987, 8.238, 16.248]]}, "structure_after_r2SCAN": {"cell_angstrom": [10.5, 10.5, 29.0], "elements": "Si O Si O Si O Si Si O O O Si O Si O O O Si O O O O Si O Si O O O O Si O O O O O O Si Si Si Si Si O O O O O Si O O O O O O O O O Si O O O Si Si O O O Si O Si O O Si Si O O Hf Hf O O Hf O Hf O O O O Hf Hf O Hf O Hf O O Hf O O O O O Hf O Hf O O O O Hf O O O O Hf O O Hf O O Hf Hf O O Hf O Hf Hf O Hf O O O Hf O O O Hf O O O O O O Hf Hf O Ga Ga O Ga Ga Sc Ga O O O O Sc O O O Ga O O O O", "tags": "01010000111111011111110110011001001011101000011110000010000101001101001012122112212112211222111221112121111122121111221112221212122122122212122211111111111111111111", "positions_angstrom": [[3.743, 9.258, 7.483], [5.806, 1.202, 10.894], [0.996, 9.025, 6.642], [5.209, 5.247, 13.133], [5.669, 6.847, 7.649], [3.729, 0.395, 7.697], [1.188, 6.043, 6.322], [9.689, 3.949, 6.091], [4.735, 7.465, 10.9], [2.92, 9.245, 11.401], [4.908, 3.175, 14.588], [8.702, 0.782, 9.402], [0.032, 7.792, 10.478], [0.738, 6.41, 10.999], [6.398, 7.084, 9.074], [8.73, 8.396, 13.597], [8.243, 5.733, 14.188], [10.398, 2.785, 14.835], [0.339, 4.99, 10.205], [9.009, 9.698, 9.518], [6.157, 1.215, 15.603], [0.042, 6.025, 12.407], [3.985, 4.706, 6.444], [0.656, 9.804, 13.909], [1.998, 7.136, 15.849], [5.349, 4.508, 5.518], [6.988, 3.467, 7.352], [8.576, 1.469, 10.863], [3.217, 1.119, 10.256], [10.188, 5.199, 8.757], [9.614, 4.097, 7.718], [2.034, 1.006, 12.526], [8.946, 6.193, 9.041], [3.477, 3.138, 6.682], [2.298, 6.741, 10.763], [4.702, 2.614, 8.764], [5.251, 2.651, 16.121], [7.611, 8.739, 12.495], [4.528, 2.067, 10.312], [4.295, 1.884, 7.379], [7.195, 1.313, 11.738], [2.595, 9.152, 6.334], [4.532, 5.652, 7.694], [8.241, 4.316, 5.386], [0.747, 9.041, 8.253], [4.37, 3.278, 11.347], [3.317, 8.0, 10.438], [7.813, 8.064, 11.016], [4.558, 6.638, 17.818], [8.18, 1.117, 6.347], [0.695, 7.567, 5.975], [9.844, 1.242, 8.357], [0.072, 10.287, 6.154], [0.232, 5.026, 5.505], [0.818, 10.392, 10.463], [2.716, 5.594, 5.919], [6.854, 4.629, 6.2], [5.634, 1.477, 6.567], [7.288, 1.22, 8.758], [7.318, 10.344, 12.458], [9.772, 1.103, 6.705], [1.731, 0.477, 14.03], [5.046, 8.304, 7.147], [3.22, 8.6, 8.876], [7.282, 5.654, 11.176], [7.698, 6.756, 9.997], [6.85, 6.189, 6.71], [0.053, 9.2, 9.685], [0.929, 5.877, 7.933], [10.278, 2.436, 5.907], [2.251, 0.2, 11.161], [7.044, 1.832, 7.262], [3.16, 0.009, 14.642], [3.199, 3.008, 21.273], [4.653, -0.109, 15.851], [1.95, 6.5, 22.859], [6.053, 4.755, 23.283], [3.445, 7.141, 15.161], [2.971, 9.846, 19.209], [0.804, 4.751, 23.286], [1.951, 3.003, 22.859], [6.101, 8.864, 16.018], [8.448, 3.002, 21.273], [9.284, -0.03, 17.594], [1.48, 2.634, 18.014], [9.862, 8.251, 21.755], [7.2, 3.003, 22.86], [6.6, 3.247, 16.933], [3.347, 2.993, 18.72], [0.806, 8.251, 23.279], [4.613, 8.255, 21.755], [5.727, 10.004, 21.47], [4.173, 1.686, 16.922], [5.894, 5.119, 17.66], [1.154, 1.754, 14.86], [0.805, 1.253, 23.282], [8.447, 6.506, 21.272], [4.141, 9.623, 17.583], [6.007, 5.871, 15.685], [5.703, 8.311, 17.988], [3.246, 4.756, 23.231], [8.591, 6.477, 19.132], [0.476, 6.499, 21.47], [4.546, 4.578, 19.421], [7.231, 4.814, 19.16], [1.82, 8.036, 19.003], [7.448, 7.281, 15.245], [9.585, 8.283, 19.596], [0.478, 3.003, 21.469], [3.197, 10.002, 21.271], [7.112, 2.733, 12.588], [9.863, 4.751, 21.756], [1.222, 10.379, 18.398], [9.706, 4.678, 19.584], [4.136, 5.252, 14.924], [3.84, 1.235, 19.563], [8.497, 1.256, 23.231], [1.949, 10.001, 22.856], [10.538, 8.673, 17.803], [7.238, 1.356, 18.743], [7.24, 6.819, 17.586], [9.863, 1.254, 21.755], [6.055, 1.253, 23.284], [7.199, 6.504, 22.858], [8.185, 3.043, 19.256], [3.247, 8.253, 23.23], [3.013, 6.446, 19.093], [3.247, 1.255, 23.224], [10.074, 6.454, 17.825], [8.494, 4.754, 23.228], [4.613, 4.754, 21.756], [2.003, 4.712, 19.17], [8.498, 8.254, 23.231], [8.447, 10.005, 21.274], [0.501, 4.587, 17.784], [5.726, 3.004, 21.471], [3.198, 6.504, 21.272], [6.056, 8.256, 23.282], [4.264, 4.069, 16.773], [0.474, 10.002, 21.469], [10.208, 3.619, 13.412], [4.615, 1.253, 21.754], [7.201, 10.003, 22.86], [5.726, 6.505, 21.468], [5.738, 6.568, 12.05], [10.277, 8.447, 14.632], [1.439, 8.558, 16.358], [0.811, 5.143, 13.925], [5.372, 3.422, 12.82], [8.62, 4.716, 12.694], [8.234, 10.344, 19.332], [9.059, 1.971, 15.13], [6.406, 7.863, 13.239], [7.093, 8.943, 19.14], [9.39, 2.868, 17.658], [7.948, 1.489, 16.614], [2.022, 5.989, 17.025], [0.306, 4.103, 15.749], [9.63, 1.336, 19.744], [0.14, 1.357, 18.17], [0.783, 6.824, 14.762], [2.529, 4.714, 13.993], [4.352, 8.272, 19.686], [9.164, 8.199, 16.106]]}, "run_times": ["melt and quench of 2 cells with the learned potential PET-MAD, 64 runs (164 atoms): 2,055 to 5,384 s each on 4 vCPUs (AMD EPYC, Intel Xeon).", "r²SCAN relaxation, 128 runs (164 atoms): 103 to 858 s each on 16 vCPUs (AMD EPYC, Intel Xeon).", "HSE06 single point, 4 runs (164 atoms): 388 to 704 s each on 16 vCPUs (AMD EPYC, Intel Xeon)."]}